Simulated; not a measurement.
{"material": "amorphous Hf₅₄Ti₂₄Zr₂₂ oxide", "family": "amorphous high-κ oxides", "design": {"base": "Hf", "second": "Ti", "second_percent": 24, "third": "Zr", "third_percent": 22, "fourth": null, "fourth_percent": 0, "nitrogen": 0}, "nominal_atomic_percent": {"Hf": 18.0, "O": 66.67, "Ti": 8.0, "Zr": 7.33}, "method": "One cell of this glass, which learned potentials quenched from the melt and DFT then relaxed. One cell's values scatter about the glass's. Springs kept the hot anions from pairing. So fast a quench leaves more disorder than a real glass has, and the composition may really crystallise or unmix. VASP then calculated the cells in r²SCAN+rVV10 at one k-point, without spin. A cell counts as relaxed if no force is over 0.15 eV/Å. A learned potential proposes how the ions follow a strain or a field, and directions in which it slides are pinned. That can leave one cell's modulus a fifth too high. The moduli are Voigt's averages, an upper bound. Neighbours are counted within 1.32 times the cation's usual distance to its three nearest anions, and their means are over the cations. The mean bond length averages each kind of bond's median. The formation energy is from the elements' crystals and molecules, whose runs had their own cutoff and k-meshes, with no correction. The electrons' responses are plain r²SCAN's. The spectrum is of independent electrons on a finer mesh, with the empty bands raised by HSE06's shift. Tauc's line is fitted where α is 30,000 to 200,000 per cm, and no gap is given where it ends well below the cells' lowest transitions. The index is at 633 nm, from ε∞ in a finite field, with that spectrum's dispersion.", "check_against_measurements": {"summary": "Against measurements on dense films and bulk glasses of oxides and oxynitrides, this method's mean error, and its root-mean-square error in a change, were: density 1% low and 5% (45 cases); Young's modulus 18% low and 21% (29 cases); index 1% high and 3% (34 cases); dielectric constant κ 3% low and 37% (76 cases); Tauc gap 13% low and 23% (31 cases, and 1 with no value). Over amorphous materials of all sorts, they were 1% high and 2% for 50 bond lengths, and 1% high and 13% for 53 coordination numbers. No formation energy or thermal conductivity was compared.", "properties": {"density": {"bar": "met", "least_change_taken_as_resolved": "12%"}, "Young's modulus": {"bar": "missed, with an error in a change of 21% (23% among films), against a bar of 11% and 64% for predicting no change", "least_change_taken_as_resolved": "26%"}, "refractive index": {"bar": "missed, with an error in a change of 4.1% among films, against a bar of 3.5% and 19% for predicting no change", "least_change_taken_as_resolved": "7%"}, "dielectric constant κ": {"bar": "missed, with an error in a change of 37% (45% among films), against a bar of 15% and 90% for predicting no change", "least_change_taken_as_resolved": "57%"}, "Tauc gap": {"bar": "missed, with an error in a change of 23%, against a bar of 9% and 39% for predicting no change", "least_change_taken_as_resolved": "26%"}, "mean bond length": {"bar": "missed, with an error in a change of 2.7% among films, against a bar of 2% and 22% for predicting no change", "least_change_taken_as_resolved": "4%"}, "mean coordination number": {"bar": "missed, with an error in a change of 13% (15% among films), against a bar of 10% and 69% for predicting no change", "least_change_taken_as_resolved": "17%"}}}, "atoms_in_the_cell": {"Hf": 18, "O": 68, "Ti": 8, "Zr": 8}, "density_g_per_cm3": 7.438, "youngs_modulus_gpa": 150.068, "mean_coordination": 6.471, "mean_bond_length_angstrom": 2.093, "formation_energy_ev_per_atom": -3.633, "static_dielectric_constant": 21.381, "refractive_index": 2.197, "tauc_gap_ev": 4.421, "bulk_modulus_gpa": 132.551, "shear_modulus_gpa": 57.221, "electronic_dielectric_constant": 4.648, "hse06_gap_between_levels_at_gamma_ev": 4.402, "failures": [], "structure_from_the_learned_potential": {"cubic_cell_side_angstrom": 10.674, "positions_angstrom": {"Hf": [[4.014, 1.932, 8.677], [4.738, 9.292, 3.402], [9.536, 4.31, 6.214], [10.56, 8.285, 0.797], [2.729, 10.414, 0.968], [7.101, 6.49, 1.526], [2.358, 8.118, 9.207], [6.533, 4.033, 3.666], [3.676, 10.457, 6.323], [6.958, 7.084, 6.464], [0.597, 9.854, 4.025], [1.084, 2.02, 2.483], [1.912, 4.841, 7.592], [9.24, 0.714, 9.779], [9.026, 1.683, 4.417], [7.302, 3.359, 9.336], [6.365, 1.078, 1.401], [4.692, 5.687, 9.691]], "O": [[6.174, 8.642, 4.993], [8.696, 8.48, 5.65], [2.573, 0.437, 7.773], [0.547, 8.053, 5.27], [3.098, 1.412, 2.321], [0.528, 1.298, 4.362], [6.707, 10.216, 2.844], [6.449, 4.806, 10.448], [0.765, 8.398, 8.01], [4.709, 0.376, 4.444], [6.287, 7.362, 10.321], [9.66, 2.2, 6.277], [0.075, 8.146, 2.774], [6.641, 9.985, 10.455], [8.844, 7.029, 0.246], [7.608, 0.406, 5.357], [1.741, 3.388, 1.108], [6.126, 5.481, 5.277], [8.564, 7.093, 8.178], [8.021, 4.737, 2.218], [3.959, 5.049, 0.969], [5.225, 3.078, 4.959], [1.048, 10.637, 2.181], [7.787, 1.433, 8.527], [0.946, 3.7, 6.021], [2.428, 3.314, 3.701], [2.749, 1.477, 10.35], [3.804, 7.291, 0.029], [8.535, 4.278, 8.039], [8.956, 9.881, 8.178], [10.466, 5.203, 4.327], [0.223, 10.381, 6.172], [5.589, 7.979, 1.948], [2.991, 6.296, 8.54], [3.78, 9.597, 9.869], [5.763, 5.927, 7.776], [1.347, 9.36, 10.579], [3.979, 7.477, 4.208], [3.312, 8.492, 6.937], [3.679, 4.257, 6.714], [5.67, 5.615, 2.679], [0.02, 1.431, 8.674], [9.303, 10.348, 3.665], [4.756, 10.409, 1.472], [2.195, 5.987, 5.748], [8.077, 7.608, 3.06], [2.116, 2.782, 8.078], [3.118, 8.721, 2.102], [5.175, 0.597, 7.435], [10.404, 1.749, 0.634], [8.509, 6.031, 5.682], [7.884, 1.952, 0.258], [0.0, 5.67, 7.368], [0.857, 4.553, 9.362], [5.275, 1.923, 10.459], [2.6, 9.584, 4.65], [6.623, 8.79, 7.752], [9.238, 9.6, 0.058], [7.677, 2.12, 2.729], [0.68, 6.97, 10.197], [9.17, 4.1, 10.529], [8.081, 3.506, 4.891], [10.023, 2.99, 2.924], [2.862, 1.572, 5.586], [5.284, 2.684, 2.391], [2.102, 5.95, 3.035], [5.783, 3.134, 7.984], [3.786, 3.824, 9.561]], "Ti": [[8.876, 3.203, 1.505], [5.37, 4.365, 6.593], [10.185, 8.922, 6.931], [5.174, 8.899, 0.22], [3.911, 2.058, 4.141], [7.683, 9.426, 4.127], [2.619, 7.752, 5.421], [1.611, 4.851, 4.371]], "Zr": [[3.81, 3.076, 0.928], [9.826, 5.714, 9.281], [9.647, 7.031, 4.284], [0.991, 1.654, 6.655], [7.872, 8.43, 9.499], [1.057, 2.706, 9.962], [7.126, 0.03, 7.237], [3.768, 6.649, 2.178]]}}, "structure_relaxed_by_dft": {"cubic_cell_side_angstrom": 10.652, "positions_angstrom": {"Hf": [[4.007, 1.927, 8.652], [4.746, 9.271, 3.394], [9.508, 4.299, 6.21], [10.541, 8.263, 0.793], [2.726, 10.403, 0.961], [7.079, 6.464, 1.499], [2.351, 8.109, 9.181], [6.516, 4.034, 3.658], [3.665, 10.426, 6.312], [6.944, 7.075, 6.442], [0.606, 9.826, 4.014], [1.067, 2.005, 2.48], [1.912, 4.826, 7.583], [9.228, 0.715, 9.771], [8.996, 1.673, 4.416], [7.283, 3.347, 9.335], [6.356, 1.077, 1.392], [4.674, 5.688, 9.667]], "O": [[6.157, 8.623, 4.968], [8.665, 8.454, 5.624], [2.566, 0.42, 7.769], [0.538, 8.018, 5.26], [3.087, 1.4, 2.33], [0.516, 1.286, 4.352], [6.698, 10.204, 2.83], [6.431, 4.808, 10.452], [0.754, 8.377, 7.992], [4.702, 0.366, 4.445], [6.263, 7.348, 10.277], [9.628, 2.189, 6.268], [0.087, 8.12, 2.77], [6.635, 9.973, 10.431], [8.824, 7.017, 0.238], [7.586, 0.404, 5.334], [1.744, 3.375, 1.115], [6.109, 5.482, 5.26], [8.546, 7.088, 8.143], [8.008, 4.738, 2.227], [3.928, 5.053, 0.96], [5.209, 3.079, 4.938], [1.04, 10.607, 2.168], [7.773, 1.441, 8.52], [0.945, 3.682, 6.02], [2.425, 3.302, 3.7], [2.756, 1.475, 10.33], [3.795, 7.295, 0.021], [8.506, 4.279, 8.028], [8.934, 9.869, 8.162], [10.441, 5.176, 4.326], [0.213, 10.345, 6.156], [5.582, 7.961, 1.932], [2.992, 6.287, 8.516], [3.777, 9.59, 9.841], [5.753, 5.916, 7.758], [1.343, 9.348, 10.553], [3.977, 7.459, 4.202], [3.299, 8.464, 6.922], [3.678, 4.221, 6.711], [5.648, 5.601, 2.665], [0.017, 1.434, 8.657], [9.286, 10.319, 3.655], [4.751, 10.39, 1.468], [2.195, 5.961, 5.751], [8.059, 7.596, 3.037], [2.119, 2.773, 8.073], [3.114, 8.71, 2.096], [5.162, 0.617, 7.406], [10.383, 1.743, 0.648], [8.492, 6.017, 5.669], [7.877, 1.956, 0.265], [0.003, 5.663, 7.35], [0.857, 4.55, 9.348], [5.281, 1.922, 10.431], [2.596, 9.557, 4.642], [6.606, 8.78, 7.724], [9.224, 9.579, 0.057], [7.674, 2.115, 2.724], [0.697, 6.956, 10.178], [9.148, 4.092, 10.507], [8.054, 3.499, 4.889], [10.006, 3.002, 2.929], [2.848, 1.554, 5.574], [5.279, 2.678, 2.384], [2.089, 5.946, 3.052], [5.776, 3.129, 7.974], [3.783, 3.816, 9.542]], "Ti": [[8.863, 3.197, 1.514], [5.369, 4.353, 6.583], [10.145, 8.889, 6.915], [5.163, 8.886, 0.213], [3.9, 2.044, 4.129], [7.681, 9.388, 4.089], [2.609, 7.72, 5.402], [1.602, 4.826, 4.374]], "Zr": [[3.809, 3.078, 0.924], [9.803, 5.702, 9.257], [9.629, 7.001, 4.262], [0.984, 1.639, 6.648], [7.857, 8.419, 9.471], [1.064, 2.706, 9.945], [7.113, 0.049, 7.218], [3.751, 6.645, 2.17]]}}, "run_times": ["melt and quench on the learned potential PET-MAD-S 1.6 (with VASP's single points, to correct its pressure), 6 runs (99 to 102 atoms): 8,014 to 10,184 s each on 4 vCPUs (AMD EPYC).", "r²SCAN+rVV10 relaxation in VASP, 6 runs (99 to 102 atoms): 538 to 1,526 s each on 16 vCPUs (AMD EPYC, Intel Xeon).", "r²SCAN response to a field in VASP, 4 runs (99 to 102 atoms): 1,146 to 3,592 s each on 16 vCPUs (AMD EPYC, Intel Xeon).", "r²SCAN+rVV10 force constants in VASP, 4 runs (99 to 102 atoms): 641 to 1,491 s each on 16 vCPUs (AMD EPYC, Intel Xeon).", "r²SCAN+rVV10 elastic constants in VASP, 5 runs (99 to 102 atoms): 1,304 to 2,618 s each on 16 vCPUs (AMD EPYC, Intel Xeon).", "HSE06 levels in VASP, 4 runs (99 to 102 atoms): 174 to 319 s each on 16 vCPUs (AMD EPYC, Intel Xeon).", "r²SCAN optical spectrum in VASP, 4 runs (99 to 102 atoms): 544 to 1,036 s each on 16 vCPUs (AMD EPYC, Intel Xeon).", "r²SCAN+rVV10 elastic constants in VASP, with no result: 1,615 s on 16 vCPUs (AMD EPYC)."]}